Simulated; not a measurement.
{"formula": "Li2MnF5", "space_group": "C2/c", "property": "effective masses", "method": {"name": "r²SCAN+U without spin–orbit coupling or phonons, as the bare bands' conductivity masses, averaged over each edge's carriers at 300 K", "program": "The DFT code and BoltzTraP2 26.3.1"}, "notes": ["A carrier's mass is the harmonic mean over directions.", "The distance to the next band is the least at one k-point, among the states within 0.1 eV of the edge.", "The masses are averaged over magnetic domains.", "The moments are held in their order, which a real crystal may have lost at 300 K. Another order, even of nearly the same energy, can halve or double a heavy mass.", "Values are capped at 50 mₑ. A heavier mass is only rough, and the interpolation's noise can make it far too light.", "These masses can depend strongly on the U, and with the same U two codes differed by a quarter in one of our tests. Real carriers in such a crystal may hop as small polarons, which are left out.", "The remaining notes are on the crystal's structure and ground state.", "In our tests on five chlorides and bromides, the gap in r²SCAN with a U was up to 1.5 eV too narrow. We have tested no fluoride, whose gap may be several eV too narrow.", "r²SCAN+U can choose the wrong magnetic order, or give one to a crystal that really has none."], "caution": "Some of these results are doubtful; see the notes after them.", "values": {"electron_mass_mₑ": "over 50", "electron_masses_by_direction_mₑ": {"at 8° from a": "over 50", "along b": "over 50", "at 8° from the normal to the ab plane": "over 50"}, "electron_density_of_states_mass_mₑ": 38, "effective_density_of_conduction_states_at_300_K_per_cm3": 6e+21, "distance_to_the_next_conduction_band_of_its_spin_eV": 0.0, "hole_mass_mₑ": 18, "hole_masses_by_direction_mₑ": {"along b": 10, "at 3° from c": 16, "at 3° from the normal to the bc plane": "over 50"}, "hole_density_of_states_mass_mₑ": 21, "effective_density_of_valence_states_at_300_K_per_cm3": 2.4e+21, "distance_to_the_next_valence_band_of_its_spin_eV": 0.0}, "structure": {"cell": {"a": 9.902, "b": 4.968, "c": 7.365, "beta": 112.19}, "sites": [["Li", "8f", 0.1334, 0.4908, 0.238], ["Mn", "4a", 0, 0, 0], ["F", "4e", 0, 0.7842, 0.25], ["F", "8f", 0.0852, 0.3123, 0.4531], ["F", "8f", 0.1804, 0.1485, 0.148]], "relaxed_in": "r²SCAN+U (U = 1.7 eV on Mn)", "starting_structure": "a measured one from the Crystallography Open Database"}, "ground_state": {"method": "r²SCAN+U", "program": "dft", "energy_above_hull_meV_per_atom": 0, "magnetic_order": "antiferromagnetic"}, "notes_on_the_results": {"notes": ["Electrons: 200 mₑ at 8° from a, 440 along b and 1800 at 8° from the normal to the ab plane, with a harmonic mean of 380. Their density-of-states mass, with all bands and valleys, is 38.5 mₑ. At the edge's own wavevector, the next band of its spin lies 0.02 eV higher. Among the states within 0.1 eV of the edge, that vertical distance falls to zero.", "Holes: 10.1 mₑ along b, 16.2 at 3° from c and 190 at 3° from the normal to the bc plane, with a harmonic mean of 18.0. Their density-of-states mass, with all bands and valleys, is 20.8 mₑ. At the edge's own wavevector, the next band of its spin lies 0.16 eV lower. Among the states within 0.1 eV of the edge, that vertical distance falls to zero.", "The gap of these bands, 2.35 eV, is well under HSE06's, 4.22, but HSE06 can overstate the gaps of such compounds, so either may be the nearer.", "The magnetic cell is twice as large as the crystal's primitive cell. That folds the bands, so the next band can be the same one, brought from another wavevector."], "on_the_method": {"known_error": "We have no test on magnets or on bands as narrow as its electrons' and holes', whose masses depend strongly on the functional and the U, and whose real carriers often hop as small polarons."}}, "run_times": {"this_property": ["r²SCAN+U single point with band energies, 6 runs (32 atoms, 120 k-points, spin-polarised): from 24 s (bands at 1 k-point) to 92 s (bands at 320 k-points) on 16 vCPUs (AMD EPYC), summing to 6.2 min.", "BoltzTraP2, band interpolation and Boltzmann transport (32 atoms, 8 bands, 445 irreducible k-points): 7 s on 4 vCPUs (Intel Xeon).", "Together these used 1.7 vCPU-hours."]}}